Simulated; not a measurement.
{"material": "amorphous Al₆₂Y₁₅Zr₁₃La₁₀ oxide", "nominal_atomic_percent": {"Al": 24.17, "La": 3.9, "O": 61.01, "Y": 5.85, "Zr": 5.07}, "how_its_cells_were_made": "The learned potential PET-MAD-S 1.6 cooled 6 melts of about 100 atoms (starting temperature 2900 to 3600 K) at 64 to 78 K/ps, with its pressure corrected to DFT's, to 45% of their starting temperature, and then to 300 K in a few ps. VASP, in r²SCAN+rVV10 without spin, then relaxed each glass's atoms and volume at 0 K. Springs kept the hot anions from pairing. So fast a quench leaves more disorder than a real glass has, and the composition may really crystallise or unmix.", "cell": "Number 1 of 6. One cell's values scatter about the glass's.", "atoms_in_the_cell": {"Al": 24, "La": 4, "O": 61, "Y": 6, "Zr": 5}, "structure": {"method": "A learned potential's quench, last relaxed in r²SCAN+rVV10 by our DFT code.", "cubic_cell_side_angstrom": 10.897, "positions_angstrom": {"Al": [[9.56, 9.84, 10.62], [2.86, 0.9, 4.15], [8.96, 7.07, 5.25], [6.78, 5.19, 5.93], [9.32, 8.86, 7.61], [6.02, 5.11, 0.83], [6.89, 2.14, 0.3], [4.83, 1.24, 8.76], [2.55, 1.84, 6.96], [10.05, 1.95, 0.38], [1.02, 8.49, 2.63], [7.08, 3.97, 8.88], [4.44, 6.48, 4.58], [5.33, 0.96, 5.6], [9.73, 4.2, 4.65], [7.28, 2.66, 6.29], [10.22, 4.28, 9.5], [1.12, 4.47, 7.03], [6.87, 7.53, 2.62], [1.22, 6.07, 4.46], [10.34, 1.83, 5.99], [2.57, 7.27, 6.9], [1.3, 3.12, 2.74], [2.7, 9.89, 0.46]], "La": [[0.78, 7.18, 9.79], [3.64, 4.81, 9.3], [7.95, 10.01, 4.51], [5.65, 8.64, 7.51]], "O": [[3.66, 1.58, 5.57], [0.89, 1.2, 6.97], [0.9, 4.74, 3.22], [8.32, 7.58, 3.64], [1.76, 5.86, 6.14], [6.56, 8.13, 9.64], [6.66, 9.2, 2.09], [9.7, 8.56, 5.88], [7.01, 2.33, 9.46], [0.54, 5.06, 8.53], [9.94, 10.14, 8.77], [9.75, 2.42, 4.27], [6.23, 5.08, 9.95], [1.61, 9.39, 10.1], [10.61, 2.55, 9.75], [8.96, 4.52, 3.01], [4.04, 0.84, 2.87], [10.86, 3.61, 6.04], [10.27, 0.17, 5.16], [9.98, 5.42, 10.87], [4.08, 7.5, 6.0], [2.94, 6.18, 3.7], [5.65, 10.6, 9.09], [8.47, 2.4, 0.91], [4.41, 2.52, 9.97], [2.55, 3.51, 7.44], [5.42, 5.12, 4.92], [10.72, 9.66, 3.1], [1.43, 8.62, 7.03], [7.24, 6.31, 1.36], [9.58, 7.42, 8.49], [6.62, 1.85, 4.83], [1.06, 7.82, 4.27], [8.48, 0.6, 2.93], [4.36, 9.4, 0.63], [2.6, 0.75, 0.25], [8.01, 10.65, 10.52], [7.74, 9.61, 7.18], [9.49, 8.18, 0.27], [0.93, 7.03, 1.66], [3.09, 6.87, 8.51], [2.02, 5.34, 10.74], [6.09, 3.4, 1.36], [2.39, 9.35, 2.09], [7.5, 6.76, 6.22], [10.53, 0.24, 0.42], [6.44, 4.02, 7.26], [5.9, 1.43, 7.23], [8.65, 4.62, 8.82], [5.58, 10.18, 5.12], [10.23, 5.93, 4.85], [8.73, 1.8, 6.88], [8.03, 4.05, 5.35], [0.09, 2.39, 1.77], [3.19, 0.83, 8.23], [4.41, 5.7, 1.03], [1.42, 1.77, 3.84], [5.81, 0.85, 0.77], [5.36, 7.5, 3.48], [2.82, 3.42, 1.88], [2.5, 10.17, 4.63]], "Y": [[4.44, 9.48, 3.03], [1.09, 0.46, 9.24], [7.85, 0.51, 8.45], [9.7, 6.18, 1.98], [8.2, 6.65, 9.93], [7.74, 2.78, 3.08]], "Zr": [[6.24, 9.69, 0.06], [2.59, 5.53, 1.73], [10.44, 0.76, 3.06], [4.02, 1.89, 1.04], [0.77, 9.5, 5.39]]}}, "density": {"method": "The volume that VASP's r²SCAN+rVV10 gave after the learned potential's quench.", "known_error": "It was 4% from the measured density (root mean square) in 45 oxide glasses and dense films.", "g_per_cm3": 4.07}, "thermal_conductivity": {"method": "Calculated by the harmonic theory of Allen and Feldman, in r²SCAN+rVV10 without spin, by our plane-wave PAW DFT code. That relaxed the cell's atoms again at its volume, to 0.003 eV/Å, and found its force constants by perturbation theory, at 500 eV and Γ. They were interpolated to 4×4×4 wavevectors, with the long-ranged forces of the Born charges. A mode's diffusivity sums its couplings to the others by the heat flux, and we gave that sum's delta function a Gaussian's standard deviation of 1.3 meV, which is four spacings of the lower half of the modes. The modes have Bose–Einstein statistics, and the structure is frozen at every temperature. Anharmonicity, the long free paths of sound waves, any electrons' heat and a film's interfaces are left out.", "known_error": "It usually reads low, and it failed its check on films. For about 55 bulk oxide glasses at room temperature, it gave a median 0.8 of the measured value, and 0.65 to 1.1 for eight in ten. About a quarter of those were measured as diffusivities, which we multiplied by our own heat capacities. For 19 oxide and nitride films the median was 0.8 too, but that range was 0.5 to 1.6, and it predicted the changes between one laboratory's films no better than assuming none. In–Zn and In–Ga–Zn oxides read 0.45 to 0.75, and no oxide of Hf or Zr could be checked. Other temperatures are nearly unchecked, and the cold values can be much lower still, as Si₃N₄'s was at 100 K.", "at_300_k_w_per_m_k": 0.932, "along_x_y_and_z_at_300_k_w_per_m_k": [0.944, 0.943, 0.91], "by_temperature_w_per_m_k": {"100 K": 0.426, "150 K": 0.619, "200 K": 0.758, "250 K": 0.859, "300 K": 0.932, "400 K": 1.03, "500 K": 1.08, "600 K": 1.11}}, "dielectric_response": {"method": "Perturbation theory in r²SCAN+rVV10 by our DFT code, on a shifted 2×2×2 mesh, with the ions' part from the harmonic modes at Γ. One soft mode can dominate that part in a cell.", "known_error": "These weren't themselves checked against measurements. In 356 oxide cells both constants were a median 2% above those of a method in VASP, whose static constant erred by about 25% against measured oxides. That one was 1.6 to 1.8 times too high for five of nine films with much La or Zr, and only 0.4 to 0.6 of the four highest measured constants, those of Nb₂O₅, SrTa₂O₆, LaLuO₃ and a bismuth borate.", "electronic_dielectric_constant": 3.27, "static_dielectric_constant": 13.0, "mean_born_charges_e": {"Al": 2.71, "La": 3.98, "O": -2.07, "Y": 3.65, "Zr": 4.61}}, "run_times": ["r²SCAN+rVV10 relaxation, perturbation theory with a field and Allen–Feldman sums in our DFT code (100 atoms): 557 s on 16 vCPUs (AMD EPYC)."]}